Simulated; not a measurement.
{"material": "ScCu on 6H-SiC(000-1)", "family": "contacts to silicon carbide", "design": {"semiconductor": "6H-SiC", "face": "(000-1)", "contact": "ScCu"}, "name": "ScCu on 6H-SiC(000-1)", "semiconductor": "6H-SiC", "semiconductor_face": "(000-1)", "contact": "ScCu", "contact_structure": "relaxed from COD 1523972", "contact_space_group": "Pm-3m", "spin": "none, so any magnetic order is left out", "terminating_element": null, "segregated_element": null, "method": "Periodic cells of alternating semiconductor and contact, each with two interfaces and its own orientation of the contact, which takes the strain. The learned potential PET-MAD chose each cell's endings and arrangement. Our DFT code then relaxed all but the semiconductor's middle in r²SCAN (PAW, 480 eV). A barrier joins r²SCAN's Fermi level to the bulk's HSE06 band edges through the electrostatic potential in that middle, with spin–orbit coupling in the valence edge. It is the named face's, and the interface energy is the mean of that face's and the opposite one's. The interface energy is against the bulk semiconductor and the strained contact, whose strain energy is the learned potential's, at the chemical potentials given, which are in the middle of any range that is left free, and against the pure element for any added atoms. That with no reservoir has each cell at the potentials that favour it least, of those that the two crystals allow. A relaxation has settled once its forces are under 0.12 eV/Å and the next step promises under 0.03 eV, or once they are under 0.35 eV/Å and two steps have gained under 0.03 eV.", "check_against_measurements": {"summary": "This method failed its comparison with measurements on such contacts. Against 8 published barriers of cleanly laid or reacted contacts on bare 6H-SiC, it was 0.39 eV off (root mean square), and 0.18 eV too high on average. Seven more, on oxygen-covered 3C-SiC, were 0.71 eV too low. Over all 15, the difference between two contacts was 0.51 eV off, which is worse than the 0.41 eV of predicting none, and had the right sign in only 12 of 23 pairs that differ by 0.2 eV or more. Most compounds, and interface energies, are unchecked. The calculated gaps are 0.11 to 0.14 eV under the measured ones in Hara's thesis (Kyoto University). So these values are this method's, and aren't known to be a real contact's.", "properties": {}}, "notes": ["on this polar face the barrier is rough, as the potential's slope in the semiconductor's middle is followed in a straight line to the face", "every interface is clean and at 0 K; the search lets the outer 3 to 4 Å of each crystal mix, which for a reactive metal can take up most or all of the contact, as that may be only 11 Å thick", "the search is short and can miss the lowest arrangement, and the barriers have no image lowering or band bending", "the k-mesh is shifted to leave out the zone's centre, so states at a band's very edge aren't sampled; a negative barrier means that the Fermi level lies in the band, and its size is rough", "VASP supplied the band edges' small steps from the k-mesh to the true extrema, and the spin–orbit shift", "the search could add or remove outer atoms, so the element that meets the contact needn't be the one that usually ends this face"], "electron_barrier_eV": 0.83, "hole_barrier_eV": 2.08, "hse06_band_gap_eV": 2.91, "interface_energy_J_per_m2": 1.03, "interface_energy_with_no_reservoir_J_per_m2": 1.32, "values_are": "means over the cells", "cells_without_a_result": 0, "barrier_standard_error_eV": 0.19, "barrier_standard_error_is": "from the 0.27 eV by which such a contact's cells usually scatter", "chemical_potentials_against_the_elements_eV": {"Si": -0.36, "C": -0.36, "Sc": -0.29, "Cu": -0.29}, "cells": [{"contact_face": "(110)", "contact_strains_percent": [4.0, -6.9], "area_angstrom2": 57.4, "formula": "C63Cu20Sc25Si65", "electron_barrier_eV": 0.99, "hole_barrier_eV": 1.92, "interface_energy_J_per_m2": 0.78, "rough_electron_barrier_at_the_opposite_face_eV": 0.94, "k_mesh": [6, 4, 1], "largest_force_eV_per_angstrom": 0.103, "relaxation_settled": true, "thickest_mixed_layer_angstrom": 0.5, "contact_atoms": 45, "contact_atoms_over_3.6_angstrom_from_the_semiconductors": 28, "structure_from_the_learned_potential": {"lattice_angstrom": [[4.615, 2.664, 0.0], [-7.692, 7.993, 0.0], [-1.81, -1.399, 36.64]], "species": ["Cu", "Cu", "Cu", "Sc", "Sc", "Sc", "Sc", "Cu", "Si", "Sc", "Sc", "Sc", "Cu", "Sc", "Si", "Cu", "Si", "Si", "Si", "Si", "Si", "Si", "Si", "C", "C", "C", "C", "C", "C", "C", "Si", "Si", "Si", "Si", "Si", "Si", "Si", "C", "C", "C", "C", "C", "C", "C", "Si", "Si", "Si", "Si", "Si", "Si", "Si", "C", "C", "C", "C", "C", "C", "C", "Si", "Si", "Si", "Si", "Si", "Si", "Si", "C", "C", "C", "C", "C", "C", "C", "Si", "Si", "Si", "Si", "Si", "Si", "Si", "C", "C", "C", "C", "C", "C", "C", "Si", "Si", "Si", "Si", "Si", "Si", "Si", "C", "C", "C", "C", "C", "C", "C", "Si", "Si", "Si", "Si", "Si", "Si", "Si", "C", "C", "C", "C", "C", "C", "C", "Si", "Si", "Si", "Si", "Si", "Si", "Si", "C", "C", "C", "C", "C", "C", "C", "Si", "Si", "Si", "Si", "Si", "Si", "Si", "C", "C", "C", "C", "C", "C", "C", "Sc", "Sc", "Sc", "Sc", "Sc", "Cu", "Cu", "Sc", "Sc", "Cu", "Cu", "Cu", "Sc", "Sc", "Cu", "Sc", "Sc", "Sc", "Sc", "Cu", "Cu", "Cu", "Cu", "Sc", "Sc", "Sc", "Sc", "Cu", "Cu", "Cu", "Cu"], "cartesian_positions_angstrom": [[1.82, 0.518, -15.561], [-0.086, 5.602, -15.1], [-1.794, 2.372, -15.002], [3.972, 2.199, -15.148], [-2.738, 4.935, -15.252], [0.907, 3.031, -15.048], [-1.105, 8.494, -14.875], [-3.636, 7.531, -14.402], [-1.047, 4.024, -13.15], [-5.557, 8.616, -12.829], [1.115, 5.858, -12.653], [-1.816, 6.51, -12.585], [-2.713, 9.211, -12.593], [3.361, 3.737, -12.508], [0.853, 2.906, -12.401], [-4.577, 6.0, -12.38], [-1.519, 4.428, -10.454], [-4.535, 9.761, -10.426], [-0.036, 7.151, -10.418], [-6.182, 7.037, -10.408], [1.546, 4.398, -10.358], [-3.209, 7.133, -10.373], [0.112, 1.836, -10.302], [-3.089, 3.556, -9.853], [-1.595, 6.224, -9.855], [3.142, 3.571, -9.831], [-6.088, 8.857, -9.793], [-0.005, 3.588, -9.698], [-3.081, 8.874, -9.69], [-4.664, 6.204, -9.679], [-1.559, 6.221, -7.907], [-3.083, 3.557, -7.902], [-6.125, 8.87, -7.873], [3.099, 3.558, -7.888], [-0.008, 3.569, -7.835], [-3.075, 8.879, -7.827], [-4.63, 6.212, -7.822], [1.551, 2.668, -7.278], [-0.01, 5.35, -7.27], [-1.55, 2.666, -7.267], [-3.074, 5.321, -7.266], [0.012, 0.012, -7.255], [-1.546, 7.977, -7.235], [-4.612, 7.99, -7.222], [-4.615, 7.993, -5.333], [-3.073, 5.324, -5.353], [-1.541, 7.985, -5.34], [-1.544, 2.664, -5.355], [-0.002, 5.339, -5.357], [0.004, 0.006, -5.348], [1.544, 2.666, -5.358], [1.539, 0.893, -4.721], [-4.614, 6.211, -4.722], [-3.075, 8.885, -4.719], [-3.078, 3.551, -4.726], [-1.54, 6.212, -4.719], [3.077, 3.554, -4.727], [-0.0, 3.555, -4.74], [1.538, 0.888, -2.831], [-4.615, 6.217, -2.831], [-3.077, 8.882, -2.831], [-3.077, 3.553, -2.831], [-1.538, 6.217, -2.831], [3.077, 3.553, -2.831], [0.0, 3.553, -2.831], [0.0, 1.776, -2.204], [-6.153, 7.105, -2.204], [-4.615, 9.77, -2.204], [0.0, 7.105, -2.204], [-3.077, 7.105, -2.204], [1.538, 4.441, -2.204], [-1.538, 4.441, -2.204], [0.0, 1.776, -0.317], [-6.153, 7.105, -0.317], [-4.615, 9.77, -0.317], [0.0, 7.105, -0.317], [-3.077, 7.105, -0.317], [1.538, 4.441, -0.317], [-1.538, 4.441, -0.317], [-4.615, 7.993, 0.307], [-3.077, 5.329, 0.307], [-1.538, 7.993, 0.307], [-1.538, 2.664, 0.307], [0.0, 5.329, 0.307], [0.0, 0.0, 0.307], [1.538, 2.664, 0.307], [-4.615, 7.993, 2.2], [-3.077, 5.329, 2.2], [-1.538, 7.993, 2.2], [-1.538, 2.664, 2.2], [0.0, 5.329, 2.2], [0.0, 0.0, 2.2], [1.538, 2.664, 2.2], [0.0, 1.776, 2.831], [-6.153, 7.105, 2.831], [-4.615, 9.77, 2.831], [0.0, 7.105, 2.831], [-3.077, 7.105, 2.831], [1.538, 4.441, 2.831], [-1.538, 4.441, 2.831], [0.001, 1.771, 4.717], [-6.157, 7.102, 4.72], [-4.617, 9.765, 4.719], [-0.0, 7.107, 4.713], [-3.08, 7.106, 4.718], [1.542, 4.437, 4.713], [-1.536, 4.44, 4.713], [1.536, 0.883, 5.353], [-4.616, 6.216, 5.352], [-3.08, 8.879, 5.358], [-3.076, 3.551, 5.338], [-1.538, 6.217, 5.344], [3.078, 3.548, 5.352], [0.004, 3.551, 5.344], [-3.074, 3.552, 7.207], [-1.537, 6.222, 7.218], [0.009, 3.547, 7.219], [3.082, 3.54, 7.232], [-4.622, 6.22, 7.234], [-6.159, 8.869, 7.238], [-3.088, 8.878, 7.245], [-1.537, 2.667, 7.826], [-3.069, 5.323, 7.833], [0.003, 5.328, 7.844], [-1.542, 7.987, 7.862], [1.539, 2.656, 7.863], [-4.626, 7.987, 7.879], [-3.079, 10.652, 7.882], [-1.521, 2.663, 9.693], [-3.074, 5.333, 9.704], [0.006, 5.332, 9.719], [-1.543, 8.037, 9.75], [1.582, 2.629, 9.753], [-4.671, 7.998, 9.786], [-3.091, 10.61, 9.792], [-4.595, 6.195, 10.39], [3.079, 3.58, 10.395], [0.009, 3.546, 10.394], [-3.073, 3.549, 10.407], [-1.537, 6.225, 10.418], [-3.1, 8.848, 10.424], [1.508, 0.88, 10.466], [-1.546, 4.442, 11.997], [1.568, 4.387, 11.962], [-3.197, 7.095, 11.989], [-0.036, 1.72, 12.019], [-0.039, 7.139, 12.026], [-3.173, 9.621, 12.443], [-5.547, 8.499, 12.62], [-6.109, 6.39, 14.414], [2.934, 2.533, 14.448], [-2.349, 2.641, 14.329], [-0.695, 6.336, 14.546], [-3.97, 7.992, 14.541], [-3.08, 5.24, 14.639], [-0.011, 3.754, 14.647], [0.748, 1.004, 14.721], [-2.368, 7.312, 16.831], [0.92, 5.654, 16.871], [-5.486, 8.223, 16.933], [-0.851, 1.824, 16.825], [-4.5, 5.604, 16.945], [-1.565, 4.669, 16.84], [-3.357, 9.864, 16.737], [1.566, 2.882, 16.778], [-2.967, 5.262, 19.167], [-0.201, 3.645, 19.219], [-5.985, 6.253, 19.425], [2.86, 2.61, 19.098], [-0.609, 6.392, 18.793], [-2.693, 2.576, 19.588], [-3.942, 8.038, 19.226], [0.729, 0.913, 19.126]]}, "structure_relaxed_in_r2scan": {"lattice_angstrom": [[4.615, 2.664, 0.0], [-7.692, 7.993, 0.0], [-1.854, -1.336, 36.694]], "species": ["Cu", "Cu", "Cu", "Sc", "Sc", "Sc", "Sc", "Cu", "Si", "Sc", "Sc", "Sc", "Cu", "Sc", "Si", "Cu", "Si", "Si", "Si", "Si", "Si", "Si", "Si", "C", "C", "C", "C", "C", "C", "C", "Si", "Si", "Si", "Si", "Si", "Si", "Si", "C", "C", "C", "C", "C", "C", "C", "Si", "Si", "Si", "Si", "Si", "Si", "Si", "C", "C", "C", "C", "C", "C", "C", "Si", "Si", "Si", "Si", "Si", "Si", "Si", "C", "C", "C", "C", "C", "C", "C", "Si", "Si", "Si", "Si", "Si", "Si", "Si", "C", "C", "C", "C", "C", "C", "C", "Si", "Si", "Si", "Si", "Si", "Si", "Si", "C", "C", "C", "C", "C", "C", "C", "Si", "Si", "Si", "Si", "Si", "Si", "Si", "C", "C", "C", "C", "C", "C", "C", "Si", "Si", "Si", "Si", "Si", "Si", "Si", "C", "C", "C", "C", "C", "C", "C", "Si", "Si", "Si", "Si", "Si", "Si", "Si", "C", "C", "C", "C", "C", "C", "C", "Sc", "Sc", "Sc", "Sc", "Sc", "Cu", "Cu", "Sc", "Sc", "Cu", "Cu", "Cu", "Sc", "Sc", "Cu", "Sc", "Sc", "Sc", "Sc", "Cu", "Cu", "Cu", "Cu", "Sc", "Sc", "Sc", "Sc", "Cu", "Cu", "Cu", "Cu"], "cartesian_positions_angstrom": [[1.908, 0.488, -15.627], [0.164, 5.67, -15.348], [-1.791, 2.24, -15.044], [4.067, 2.145, -15.218], [-2.458, 4.871, -15.231], [0.871, 3.008, -15.053], [-0.901, 8.426, -15.02], [-3.452, 7.483, -14.568], [-1.059, 3.938, -12.957], [-5.282, 8.516, -12.962], [1.078, 5.793, -12.767], [-1.827, 6.49, -12.591], [-2.482, 9.233, -12.714], [3.342, 3.659, -12.466], [0.876, 2.675, -12.444], [-4.525, 5.875, -12.482], [-1.514, 4.421, -10.455], [-4.593, 9.735, -10.428], [-0.027, 7.158, -10.439], [-6.222, 7.073, -10.44], [1.537, 4.429, -10.396], [-3.221, 7.131, -10.398], [0.097, 1.848, -10.284], [-3.086, 3.569, -9.817], [-1.592, 6.227, -9.856], [3.123, 3.569, -9.83], [-6.13, 8.867, -9.724], [0.001, 3.6, -9.686], [-3.107, 8.873, -9.693], [-4.692, 6.22, -9.69], [-1.568, 6.228, -7.918], [-3.091, 3.565, -7.901], [-6.142, 8.872, -7.852], [3.088, 3.557, -7.893], [-0.01, 3.579, -7.835], [-3.089, 8.88, -7.84], [-4.645, 6.22, -7.84], [1.543, 2.675, -7.256], [-0.019, 5.358, -7.257], [-1.554, 2.669, -7.259], [-3.087, 5.332, -7.259], [-0.004, 0.008, -7.237], [-1.557, 7.983, -7.23], [-4.621, 7.991, -7.208], [-4.62, 7.994, -5.334], [-3.078, 5.33, -5.359], [-1.547, 7.987, -5.345], [-1.548, 2.667, -5.358], [-0.009, 5.344, -5.358], [-0.005, 0.006, -5.347], [1.54, 2.67, -5.355], [1.533, 0.895, -4.714], [-4.619, 6.214, -4.716], [-3.08, 8.886, -4.712], [-3.082, 3.556, -4.722], [-1.546, 6.216, -4.714], [3.073, 3.558, -4.717], [-0.004, 3.559, -4.73], [1.538, 0.888, -2.831], [-4.615, 6.217, -2.831], [-3.077, 8.882, -2.831], [-3.077, 3.553, -2.831], [-1.538, 6.217, -2.831], [3.077, 3.553, -2.831], [0.0, 3.553, -2.831], [0.0, 1.776, -2.204], [-6.153, 7.105, -2.204], [-4.615, 9.77, -2.204], [0.0, 7.105, -2.204], [-3.077, 7.105, -2.204], [1.538, 4.441, -2.204], [-1.538, 4.441, -2.204], [0.0, 1.776, -0.317], [-6.153, 7.105, -0.317], [-4.615, 9.77, -0.317], [0.0, 7.105, -0.317], [-3.077, 7.105, -0.317], [1.538, 4.441, -0.317], [-1.538, 4.441, -0.317], [-4.615, 7.993, 0.307], [-3.077, 5.329, 0.307], [-1.538, 7.993, 0.307], [-1.538, 2.664, 0.307], [0.0, 5.329, 0.307], [0.0, 0.0, 0.307], [1.538, 2.664, 0.307], [-4.615, 7.993, 2.2], [-3.077, 5.329, 2.2], [-1.538, 7.993, 2.2], [-1.538, 2.664, 2.2], [0.0, 5.329, 2.2], [0.0, 0.0, 2.2], [1.538, 2.664, 2.2], [0.0, 1.776, 2.831], [-6.153, 7.105, 2.831], [-4.615, 9.77, 2.831], [0.0, 7.105, 2.831], [-3.077, 7.105, 2.831], [1.538, 4.441, 2.831], [-1.538, 4.441, 2.831], [0.001, 1.774, 4.721], [-6.155, 7.106, 4.723], [-4.615, 9.768, 4.723], [0.001, 7.109, 4.717], [-3.077, 7.107, 4.721], [1.542, 4.439, 4.718], [-1.535, 4.442, 4.718], [1.538, 0.887, 5.351], [-4.615, 6.219, 5.348], [-3.078, 8.882, 5.353], [-3.076, 3.553, 5.337], [-1.536, 6.219, 5.342], [3.078, 3.55, 5.349], [0.004, 3.552, 5.344], [-3.073, 3.554, 7.22], [-1.534, 6.223, 7.227], [0.008, 3.551, 7.232], [3.084, 3.545, 7.241], [-4.617, 6.225, 7.24], [-6.156, 8.874, 7.245], [-3.082, 8.884, 7.249], [-1.538, 2.67, 7.834], [-3.067, 5.327, 7.836], [0.003, 5.331, 7.85], [-1.538, 7.993, 7.856], [1.542, 2.661, 7.86], [-4.619, 7.994, 7.875], [-3.075, 10.657, 7.88], [-1.525, 2.664, 9.71], [-3.072, 5.338, 9.715], [0.001, 5.332, 9.736], [-1.542, 8.04, 9.749], [1.577, 2.634, 9.755], [-4.664, 8.006, 9.788], [-3.085, 10.62, 9.802], [-4.598, 6.204, 10.377], [3.076, 3.577, 10.388], [0.005, 3.538, 10.384], [-3.074, 3.553, 10.393], [-1.542, 6.237, 10.402], [-3.09, 8.86, 10.419], [1.52, 0.886, 10.457], [-1.544, 4.467, 12.021], [1.556, 4.408, 11.954], [-3.199, 7.102, 11.98], [-0.037, 1.751, 12.033], [-0.018, 7.132, 11.995], [-3.25, 9.65, 12.434], [-5.587, 8.489, 12.58], [-6.152, 6.379, 14.429], [2.928, 2.58, 14.48], [-2.439, 2.683, 14.313], [-0.681, 6.33, 14.516], [-4.042, 8.038, 14.509], [-3.1, 5.286, 14.614], [-0.064, 3.711, 14.66], [0.788, 0.976, 14.724], [-2.346, 7.268, 16.828], [0.869, 5.634, 16.869], [-5.465, 8.221, 16.918], [-0.86, 1.806, 16.828], [-4.493, 5.57, 16.934], [-1.634, 4.641, 16.842], [-3.339, 9.836, 16.717], [1.59, 2.811, 16.806], [-3.021, 5.27, 19.146], [-0.15, 3.627, 19.219], [-6.009, 6.258, 19.361], [2.926, 2.622, 19.103], [-0.614, 6.343, 18.887], [-2.662, 2.6, 19.546], [-3.959, 8.046, 19.212], [0.804, 0.921, 19.105]]}}, {"contact_face": "(111)", "contact_strains_percent": [2.7, 2.7], "area_angstrom2": 57.4, "formula": "C59Cu19Sc22Si56", "electron_barrier_eV": 0.67, "hole_barrier_eV": 2.24, "interface_energy_J_per_m2": 1.28, "rough_electron_barrier_at_the_opposite_face_eV": 0.85, "depth_of_the_deepest_atom_whose_bonding_differs_from_the_bulks_angstrom": 5.1, "k_mesh": [4, 4, 1], "largest_force_eV_per_angstrom": 0.086, "relaxation_settled": true, "thickest_mixed_layer_angstrom": 0.9, "contact_atoms": 41, "contact_atoms_over_3.6_angstrom_from_the_semiconductors": 24, "structure_from_the_learned_potential": {"lattice_angstrom": [[6.153, 5.329, 0.0], [-7.692, 2.664, 0.0], [1.73, -3.469, 33.071]], "species": ["Sc", "Sc", "Sc", "Cu", "Cu", "Cu", "Sc", "Sc", "C", "C", "Sc", "Cu", "Sc", "C", "Cu", "Si", "Si", "Si", "C", "Si", "C", "Si", "C", "C", "C", "C", "Si", "Si", "C", "Si", "Si", "Si", "Si", "Si", "Si", "Si", "C", "C", "C", "C", "C", "C", "C", "Si", "Si", "Si", "Si", "Si", "Si", "Si", "C", "C", "C", "C", "C", "C", "C", "Si", "Si", "Si", "Si", "Si", "Si", "Si", "C", "C", "C", "C", "C", "C", "C", "Si", "Si", "Si", "Si", "Si", "Si", "Si", "C", "C", "C", "C", "C", "C", "C", "Si", "Si", "Si", "Si", "Si", "Si", "Si", "C", "C", "C", "C", "C", "C", "C", "Si", "Si", "Si", "Si", "Si", "Si", "Si", "C", "C", "C", "C", "C", "C", "C", "Si", "Si", "Si", "Si", "Si", "Si", "Si", "C", "C", "C", "C", "C", "C", "C", "Sc", "Sc", "Sc", "Sc", "Cu", "Sc", "Sc", "Cu", "Cu", "Cu", "Cu", "Sc", "Sc", "Sc", "Cu", "Cu", "Cu", "Sc", "Sc", "Sc", "Cu", "Cu", "Cu", "Sc", "Sc", "Sc", "Cu", "Cu", "Cu"], "cartesian_positions_angstrom": [[-0.144, 4.748, -12.686], [-4.583, 4.341, -12.736], [4.38, 5.962, -12.541], [1.789, 7.104, -11.721], [-2.492, 6.08, -11.9], [0.479, 2.275, -11.669], [-2.078, 3.239, -10.613], [2.37, 4.241, -10.742], [0.172, 3.95, -10.422], [3.297, 6.308, -10.591], [-0.144, 6.12, -10.079], [-5.614, 3.536, -10.259], [5.388, 5.805, -9.684], [2.128, 6.406, -9.807], [-3.248, 5.582, -9.676], [0.073, 3.698, -8.449], [-6.112, 3.659, -7.977], [1.717, 6.387, -7.934], [-1.544, 2.723, -8.493], [-3.138, 3.748, -8.115], [1.532, 2.826, -7.428], [-1.629, 6.399, -7.859], [0.034, 5.469, -7.525], [-0.031, 0.225, -7.237], [-4.555, 2.796, -7.273], [-3.044, 5.4, -7.185], [-1.552, 1.419, -7.222], [3.165, 3.73, -7.911], [3.153, 5.495, -7.176], [-4.602, 2.705, -5.376], [-3.07, 5.33, -5.33], [-1.542, 2.588, -5.255], [0.004, 5.344, -5.474], [0.024, 0.019, -5.324], [1.523, 2.708, -5.454], [3.066, 5.328, -5.3], [-6.145, 3.593, -4.754], [3.062, 3.543, -4.735], [-3.065, 3.549, -4.717], [-1.512, 6.219, -4.758], [-1.532, 0.821, -4.627], [-0.006, 3.572, -4.792], [1.519, 6.234, -4.757], [-6.153, 3.553, -2.831], [3.077, 3.553, -2.831], [-3.077, 3.553, -2.831], [-1.538, 6.217, -2.831], [-1.538, 0.888, -2.831], [0.0, 3.553, -2.831], [1.538, 6.217, -2.831], [0.0, 1.776, -2.204], [1.538, 4.441, -2.204], [-4.615, 4.441, -2.204], [4.615, 4.441, -2.204], [-3.077, 1.776, -2.204], [-1.538, 4.441, -2.204], [0.0, 7.105, -2.204], [0.0, 1.776, -0.317], [1.538, 4.441, -0.317], [-4.615, 4.441, -0.317], [4.615, 4.441, -0.317], [-3.077, 1.776, -0.317], [-1.538, 4.441, -0.317], [0.0, 7.105, -0.317], [-4.615, 2.664, 0.307], [-3.077, 5.329, 0.307], [-1.538, 2.664, 0.307], [0.0, 5.329, 0.307], [0.0, 0.0, 0.307], [1.538, 2.664, 0.307], [3.077, 5.329, 0.307], [-4.615, 2.664, 2.2], [-3.077, 5.329, 2.2], [-1.538, 2.664, 2.2], [0.0, 5.329, 2.2], [0.0, 0.0, 2.2], [1.538, 2.664, 2.2], [3.077, 5.329, 2.2], [0.0, 1.776, 2.831], [1.538, 4.441, 2.831], [-4.615, 4.441, 2.831], [4.615, 4.441, 2.831], [-3.077, 1.776, 2.831], [-1.538, 4.441, 2.831], [0.0, 7.105, 2.831], [0.001, 1.775, 4.715], [1.537, 4.439, 4.714], [-4.616, 4.438, 4.714], [4.615, 4.439, 4.715], [-3.077, 1.774, 4.715], [-1.538, 4.438, 4.714], [0.0, 7.103, 4.713], [-6.154, 3.55, 5.349], [3.075, 3.55, 5.348], [-3.077, 3.55, 5.348], [-1.537, 6.216, 5.347], [-1.536, 0.886, 5.35], [0.0, 3.551, 5.35], [1.537, 6.214, 5.35], [-1.534, 6.216, 7.22], [3.072, 3.55, 7.222], [-1.532, 0.886, 7.225], [-3.076, 3.546, 7.223], [-6.154, 3.547, 7.224], [1.532, 6.215, 7.224], [-0.003, 3.549, 7.226], [-3.074, 5.33, 7.837], [3.076, 5.327, 7.845], [-4.618, 2.662, 7.86], [-1.536, 2.663, 7.858], [-1.534, 7.986, 7.867], [1.533, 2.658, 7.863], [-0.004, 5.321, 7.867], [-3.071, 5.329, 9.704], [3.084, 5.366, 9.71], [-4.603, 2.633, 9.743], [-1.546, 2.652, 9.741], [-7.64, 2.664, 9.757], [1.508, 2.645, 9.744], [-0.025, 5.342, 9.757], [-3.075, 3.555, 10.388], [3.077, 3.557, 10.379], [-1.513, 0.894, 10.396], [1.531, 6.213, 10.406], [-1.537, 6.216, 10.446], [-6.139, 3.534, 10.444], [-0.02, 3.543, 10.45], [4.638, 4.491, 11.929], [-4.62, 4.384, 11.952], [1.608, 4.467, 11.926], [-1.603, 4.404, 12.08], [-3.047, 1.685, 12.013], [-0.135, 1.801, 12.315], [0.218, 7.065, 12.483], [-3.702, 5.747, 13.976], [-3.37, 3.122, 14.021], [-1.784, 7.686, 14.202], [0.666, 3.98, 14.161], [-1.43, 5.11, 15.117], [-5.926, 4.242, 14.893], [3.155, 5.823, 14.642], [-0.966, 2.343, 15.321], [0.657, 6.904, 15.594], [-3.905, 6.132, 16.292], [-1.901, 7.897, 16.826], [1.18, 4.214, 16.743], [-3.459, 3.222, 16.729], [-1.739, 5.228, 17.809], [-5.888, 4.138, 17.672], [3.241, 5.956, 17.558], [-0.804, 2.625, 18.506], [0.602, 6.689, 18.557], [-4.231, 6.049, 18.779], [-2.029, 7.707, 19.5], [1.151, 4.3, 20.66], [-3.533, 3.334, 19.421]]}, "structure_relaxed_in_r2scan": {"lattice_angstrom": [[6.153, 5.329, 0.0], [-7.692, 2.664, 0.0], [1.79, -3.403, 33.032]], "species": ["Sc", "Sc", "Sc", "Cu", "Cu", "Cu", "Sc", "Sc", "C", "C", "Sc", "Cu", "Sc", "C", "Cu", "Si", "Si", "Si", "C", "Si", "C", "Si", "C", "C", "C", "C", "Si", "Si", "C", "Si", "Si", "Si", "Si", "Si", "Si", "Si", "C", "C", "C", "C", "C", "C", "C", "Si", "Si", "Si", "Si", "Si", "Si", "Si", "C", "C", "C", "C", "C", "C", "C", "Si", "Si", "Si", "Si", "Si", "Si", "Si", "C", "C", "C", "C", "C", "C", "C", "Si", "Si", "Si", "Si", "Si", "Si", "Si", "C", "C", "C", "C", "C", "C", "C", "Si", "Si", "Si", "Si", "Si", "Si", "Si", "C", "C", "C", "C", "C", "C", "C", "Si", "Si", "Si", "Si", "Si", "Si", "Si", "C", "C", "C", "C", "C", "C", "C", "Si", "Si", "Si", "Si", "Si", "Si", "Si", "C", "C", "C", "C", "C", "C", "C", "Sc", "Sc", "Sc", "Sc", "Cu", "Sc", "Sc", "Cu", "Cu", "Cu", "Cu", "Sc", "Sc", "Sc", "Cu", "Cu", "Cu", "Sc", "Sc", "Sc", "Cu", "Cu", "Cu", "Sc", "Sc", "Sc", "Cu", "Cu", "Cu"], "cartesian_positions_angstrom": [[-0.196, 4.714, -12.684], [-4.629, 4.342, -12.706], [4.399, 5.943, -12.515], [1.844, 7.126, -11.71], [-2.473, 6.093, -11.875], [0.453, 2.291, -11.659], [-2.097, 3.214, -10.621], [2.341, 4.258, -10.768], [0.15, 3.947, -10.418], [3.313, 6.303, -10.603], [-0.122, 6.108, -10.09], [-5.712, 3.494, -10.283], [5.371, 5.803, -9.664], [2.145, 6.36, -9.793], [-3.331, 5.511, -9.732], [0.069, 3.698, -8.456], [-6.11, 3.649, -7.983], [1.721, 6.386, -7.941], [-1.544, 2.716, -8.501], [-3.129, 3.747, -8.121], [1.527, 2.818, -7.426], [-1.629, 6.399, -7.882], [0.037, 5.47, -7.52], [-0.032, 0.221, -7.237], [-4.552, 2.794, -7.273], [-3.038, 5.399, -7.188], [-1.552, 1.421, -7.221], [3.159, 3.718, -7.926], [3.158, 5.492, -7.17], [-4.598, 2.708, -5.38], [-3.067, 5.337, -5.333], [-1.541, 2.596, -5.247], [0.008, 5.345, -5.472], [0.018, 0.018, -5.327], [1.517, 2.707, -5.455], [3.068, 5.33, -5.301], [-6.145, 3.59, -4.751], [3.062, 3.546, -4.732], [-3.07, 3.559, -4.708], [-1.512, 6.223, -4.752], [-1.531, 0.823, -4.621], [-0.002, 3.575, -4.776], [1.523, 6.237, -4.747], [-6.153, 3.553, -2.831], [3.077, 3.553, -2.831], [-3.077, 3.553, -2.831], [-1.538, 6.217, -2.831], [-1.538, 0.888, -2.831], [0.0, 3.553, -2.831], [1.538, 6.217, -2.831], [0.0, 1.776, -2.204], [1.538, 4.441, -2.204], [-4.615, 4.441, -2.204], [4.615, 4.441, -2.204], [-3.077, 1.776, -2.204], [-1.538, 4.441, -2.204], [0.0, 7.105, -2.204], [0.0, 1.776, -0.317], [1.538, 4.441, -0.317], [-4.615, 4.441, -0.317], [4.615, 4.441, -0.317], [-3.077, 1.776, -0.317], [-1.538, 4.441, -0.317], [0.0, 7.105, -0.317], [-4.615, 2.664, 0.307], [-3.077, 5.329, 0.307], [-1.538, 2.664, 0.307], [0.0, 5.329, 0.307], [0.0, 0.0, 0.307], [1.538, 2.664, 0.307], [3.077, 5.329, 0.307], [-4.615, 2.664, 2.2], [-3.077, 5.329, 2.2], [-1.538, 2.664, 2.2], [0.0, 5.329, 2.2], [0.0, 0.0, 2.2], [1.538, 2.664, 2.2], [3.077, 5.329, 2.2], [0.0, 1.776, 2.831], [1.538, 4.441, 2.831], [-4.615, 4.441, 2.831], [4.615, 4.441, 2.831], [-3.077, 1.776, 2.831], [-1.538, 4.441, 2.831], [0.0, 7.105, 2.831], [0.0, 1.771, 4.717], [1.537, 4.435, 4.716], [-4.616, 4.434, 4.717], [4.615, 4.434, 4.718], [-3.077, 1.77, 4.718], [-1.538, 4.435, 4.718], [-0.001, 7.1, 4.716], [-6.155, 3.546, 5.348], [3.075, 3.544, 5.348], [-3.077, 3.546, 5.346], [-1.538, 6.211, 5.347], [-1.537, 0.88, 5.346], [0.001, 3.546, 5.347], [1.536, 6.21, 5.346], [-1.534, 6.207, 7.233], [3.072, 3.54, 7.234], [-1.532, 0.877, 7.231], [-3.077, 3.538, 7.231], [-6.155, 3.538, 7.234], [1.53, 6.207, 7.23], [-0.002, 3.541, 7.233], [-3.074, 5.318, 7.849], [3.076, 5.32, 7.842], [-4.618, 2.652, 7.855], [-1.536, 2.653, 7.85], [-1.536, 7.977, 7.871], [1.534, 2.648, 7.865], [-0.004, 5.312, 7.868], [-3.07, 5.316, 9.731], [3.083, 5.342, 9.715], [-4.619, 2.62, 9.745], [-1.54, 2.637, 9.736], [-7.647, 2.647, 9.775], [1.515, 2.634, 9.76], [-0.019, 5.325, 9.772], [-3.075, 3.524, 10.379], [3.077, 3.546, 10.377], [-1.529, 0.882, 10.396], [1.533, 6.196, 10.401], [-1.54, 6.198, 10.443], [-6.139, 3.52, 10.441], [-0.017, 3.526, 10.434], [4.653, 4.495, 11.966], [-4.602, 4.405, 11.964], [1.599, 4.463, 11.956], [-1.594, 4.391, 12.094], [-3.044, 1.738, 11.991], [-0.083, 1.781, 12.273], [0.196, 7.056, 12.501], [-3.723, 5.779, 13.988], [-3.367, 3.124, 14.054], [-1.786, 7.763, 14.21], [0.601, 4.032, 14.179], [-1.436, 5.191, 15.131], [-5.93, 4.33, 14.879], [3.154, 5.853, 14.689], [-0.992, 2.371, 15.24], [0.678, 7.006, 15.518], [-3.884, 6.204, 16.3], [-1.905, 7.97, 16.83], [1.176, 4.252, 16.784], [-3.433, 3.281, 16.717], [-1.775, 5.306, 17.82], [-5.858, 4.199, 17.642], [3.229, 5.997, 17.566], [-0.813, 2.678, 18.532], [0.604, 6.764, 18.557], [-4.226, 6.09, 18.79], [-2.045, 7.702, 19.529], [1.208, 4.352, 20.642], [-3.497, 3.408, 19.412]]}}], "notes_on_the_results": {"notes": ["the search could add or remove atoms at the chemical potentials given, as if from a reservoir, and the interface energy includes what that gained; had the two crystals been their only source, with pure elements left over, the same cells would give 1.32 J/m², or less if those elements reacted in turn"]}, "run_times": ["structure search with the learned potential PET-MAD, 3 runs (156 to 186 atoms): 698 to 871 s each on 16 vCPUs (AMD EPYC).", "r²SCAN relaxation in our DFT code, 2 runs (156 to 173 atoms): 109 to 392 s each on 16 vCPUs (AMD EPYC).", "r²SCAN single point in our DFT code (173 atoms): 2,419 s on 16 vCPUs (Intel Xeon).", "r²SCAN single point in our DFT code (156 atoms): 115 s on 16 vCPUs (AMD EPYC)."]}